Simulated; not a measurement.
{"formula": "Ga2AlCrS6", "space_group": "C2/c", "property": "orbital make-up of the electronic states", "method": {"name": "r²SCAN, with Löwdin's projections of the states", "program": "our DFT code", "known_error": "In our tests on 61 crystals, our DFT code and VASP agreed within 0.05 eV on a centre and 1 point on a share nine times in ten, but another choice of orbitals often changes a share by 10 to 60% of itself, and typically moves a centre by 0.1 eV, or by 0.3 for an early metal's d and 0.7 for a metal's p."}, "notes": ["Our DFT code projects the states on free atoms' orbitals, made orthogonal by Löwdin's method, and our own script averages over energy, so counts and shares are approximate.", "A shell's centre is the mean energy of the middle 80% of its filled states, over all its element's atoms, and its marks are the means around their 10% and 90% points. Its count includes its share of the bonds, so a formally empty shell has one too.", "Energies are from the valence-band top, and states are counted down to −17 eV. A shell may have gaps between its marks, so its centre is a mean and needn't be a level. Weight in a distant band can pull a mark far out, and the centre too.", "The shares of the highest filled and the lowest empty state are means over any states that are degenerate with them. Those within 0.3 eV can differ, since a flatter band nearby can outweigh that state.", "The rest of the states lies in shells that aren't named, such as most elements' outer s, or in no orbital, as between the atoms. Most metals' empty p shells aren't projected on, so their neighbours' counts and shares take in part of that weight.", "The remaining notes are on the crystal's structure and ground state.", "r²SCAN can choose the wrong magnetic order, or give one to a crystal that really has none."], "caution": "The crystal's structure or ground state is in some doubt; see the notes after the results.", "values": {"filled_shells": {"Ga 4s": {"electrons_per_atom": 0.9, "centre_eV": -8.09, "lower_mark_eV": -13.8, "upper_mark_eV": -4.3}, "Ga 4p": {"electrons_per_atom": 1.7, "centre_eV": null, "lower_mark_eV": null, "upper_mark_eV": -2.2}, "Al 3p": {"electrons_per_atom": 1.7, "centre_eV": null, "lower_mark_eV": null, "upper_mark_eV": -2.4}, "Cr 3d": {"electrons_per_atom": 4.7, "centre_eV": -2.3, "lower_mark_eV": -5.2, "upper_mark_eV": -1.0}, "S 3p": {"electrons_per_atom": 4.7, "centre_eV": -2.96, "lower_mark_eV": -5.9, "upper_mark_eV": -0.8}}, "shares_within_0.3_eV_of_the_valence_band_top_percent": {"S 3p": 90, "Cr 3d": 6, "Ga 4p": 1, "Al 3p": 1, "the rest": 3}, "shares_within_0.3_eV_of_the_conduction_band_bottom_percent": {"Cr 3d": 53, "S 3p": 26, "Ga 4p": 4, "Ga 4s": 4, "Al 3p": 1, "the rest": 12}, "shares_of_the_highest_filled_state_percent": {"S 3p": 95, "Cr 3d": 2, "the rest": 2}, "shares_of_the_lowest_empty_state_percent": {"Cr 3d": 56, "S 3p": 19, "Ga 4s": 5, "Ga 4p": 4, "Al 3p": 1, "the rest": 15}}, "structure": {"cell": {"a": 11.611, "b": 10.672, "c": 6.2, "beta": 100.48}, "sites": [["Ga", "8f", 0.1836, 0.0939, 0.3001], ["Al", "4e", 0, 0.7604, 0.25], ["Cr", "4e", 0, 0.4113, 0.25], ["S", "8f", 0.1099, 0.413, 0.6221], ["S", "8f", 0.1199, 0.2649, 0.1018], ["S", "8f", 0.1282, 0.0893, 0.63]], "relaxed_in": "r²SCAN", "starting_structure": "a calculated one from the Alexandria database"}, "ground_state": {"method": "r²SCAN", "program": "our DFT code", "energy_above_hull_meV_per_atom": 40, "magnetic_order": "antiferromagnetic"}, "notes_on_the_results": {"notes": ["Part of Ga 4p lies far down, among the s bands, which pull its lower mark down to −13.3 eV, and can pull its centre too, which comes out at −6.50 eV, so neither is given as a value.", "Part of Al 3p lies far down, among the s bands, which pull its lower mark down to −13.5 eV, and can pull its centre too, which comes out at −7.31 eV, so neither is given as a value.", "The remaining notes are on the crystal's structure and ground state.", "Without a U, the gap in r²SCAN of a compound with moments on an open d shell can be several times too narrow."]}, "run_times": {"this_property": ["Our DFT code, r²SCAN single point with density of states (40 atoms, 36 k-points, 270-point k-mesh for the density of states, spin-polarised): 3.5 min on 16 vCPUs (AMD EPYC)."]}}